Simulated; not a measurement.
{"formula": "Ca2Co2Si2C", "space_group": "C2/m", "property": "magnetic moments under pressure", "method": {"name": "r²SCAN, from cells of slightly less and more volume with the shape and atoms relaxed, at 0 K", "program": "dft", "known_error": "In our tests of r²SCAN on three strongly magnetic metals, the net moment's fall with pressure was within 12% of the measured one in two of them, but three times too small in YFe₂, and in 29 crystals whose d ln m/d ln V was 1 or more, another meta-GGA found no magnetic order in half, and typically differed by a factor of two in the rest."}, "notes": ["The remaining notes are on the crystal's structure and ground state.", "r²SCAN puts the magnetic metals Cr, Fe and Co too low in energy beside many of their compounds, so one that has been made can seem unstable, most of all where that element is among its competing phases."], "caution": "The crystal's structure or ground state is in some doubt; see the notes after the results.", "values": {"log_moment_slope_with_log_volume": 5.4, "hydrostatic_bulk_modulus_GPa": 91.2}, "structure": {"cell": {"a": 10.486, "b": 3.957, "c": 6.932, "beta": 130.54}, "sites": [["Ca", "4i", 0.4349, 0, 0.1677], ["Co", "4i", 0.1965, 0, 0.3049], ["Si", "4i", 0.1575, 0, 0.5933], ["C", "2a", 0, 0, 0]], "relaxed_in": "r²SCAN", "starting_structure": "a calculated one from the Alexandria database"}, "ground_state": {"method": "r²SCAN", "program": "dft", "energy_above_hull_meV_per_atom": 60, "magnetic_order": "antiferromagnetic"}, "notes_on_the_results": {"notes": ["With 2% less and more volume (steps of 0.02 in ln V), and the shape and atoms relaxed, in the same magnetic order, the pressure changes by +1.93 and −1.72 GPa, which is a bulk modulus of 91.2 GPa. Each 1% of volume changes a by 0.38%, b by 0.30% and c by 0.31%, and the angles too.", "The integral of the spin density's size, which is 0.18 μB per atom, changes by −12.13% when squeezed and by +9.46% when stretched, so d ln m/d ln V is 5.40.", "The remaining notes are on the crystal's structure and ground state.", "DFT often gives a metal weak moments that the real one lacks, so this one's may not be real."]}, "run_times": {"this_property": ["r²SCAN relaxation in a fixed cell, 9 runs (14 atoms, 450 k-points, spin-polarised): from 37 s (4 steps) to 87 s (3 steps) on 16 vCPUs, summing to 10 min."]}}